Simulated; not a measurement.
{"formula": "PtIrSe4", "space_group": "P2/m", "property": "one free layer's structure and bands, and the energy to peel it off the crystal", "method": {"name": "r²SCAN+rVV10", "program": "dft", "known_error": "Layers with moments or a Hubbard U are all but untested against measurement, and in our tests of r²SCAN+rVV10 on others its exfoliation energies lay within the wide scatter of measurements for three crystals and 35% under the one measurement for a fourth, and of gapless layers only graphene has been compared, whose work function it put 0.3 eV too low."}, "notes": ["Energies are for each Å² that the layer has in the crystal.", "The layer's values leave out spin–orbit coupling.", "r²SCAN can give a metal moments that the real one lacks, so the layer's may be false, and so may the bands that it has with them.", "The shortest contact between the crystal's layers is Se–Se.", "The layer was relaxed with about 14 Å of vacuum between its images, keeping its symmetry, and wasn't tested for distortions or unstable vibrations. Its cell is converged to about 0.3% by its stress, with any steps made between relaxations in fixed cells.", "The space group and the ground state are the bulk crystal's, as are the sizes of the errors in the later notes, though their warnings about the method hold for the layer too."], "caution": "Some of these results are doubtful; see the notes after them.", "structure": {"free_layer": {"layer_group_in_its_standard_setting": "p2/m11", "cell": {"a": 3.672, "b": 6.296, "gamma": 90.0}, "columns": ["element", "x", "y", "height_Å", "moment_within_its_sphere_μB"], "atoms": [["Pt", 0.0, 0.0, 0.0, 0.0], ["Ir", 0.5, 0.5, 0.0, 0.36], ["Se", 0.0, 0.3386, -1.34, 0.11], ["Se", 0.5, 0.8338, -1.338, 0.08], ["Se", 0.5, 0.1662, 1.338, 0.08], ["Se", 0.0, 0.6614, 1.34, 0.11]], "relaxed_in": "r²SCAN+rVV10"}, "bulk_crystal": {"cell": {"a": 5.039, "b": 3.72, "c": 6.437, "beta": 90.45}, "sites": [["Pt", "1a", 0, 0, 0], ["Ir", "1f", 0, 0.5, 0.5], ["Se", "2m", 0.2549, 0, 0.3407], ["Se", "2n", 0.2528, 0.5, 0.8311]], "relaxed_in": "r²SCAN+rVV10", "starting_structure": "a calculated one from the Alexandria database"}}, "values": {"exfoliation_energy_meV_per_Å2": 44.4, "exfoliation_energy_meV_per_atom": 177, "layer_band_gap_eV": 0.0, "layer_states_at_fermi_level_per_eV_per_atom": 0.69, "layer_gap_of_one_spin_eV": 1.35, "layer_work_function_eV": 5.72, "layer_magnetic_order": "ferromagnetic", "layer_net_moment_μB_per_formula_unit": 1.0, "layer_thickness_between_outermost_nuclei_Å": 2.68, "layer_strain_when_freed_percent": {"least": -2.2, "greatest": -1.3}, "layer_spacing_in_the_crystal_Å": 5.04, "shortest_contact_between_layers_Å": 3.2}, "ground_state": {"method": "r²SCAN+rVV10", "program": "dft", "energy_above_hull_meV_per_atom": 20, "magnetic_order": "none"}, "notes_on_the_results": {"notes": ["The layer is a half-metal, whose Fermi level lies in the gap of one spin.", "Unlike the crystal, the free layer has moments, from a start with parallel spins, which alone was tried."]}, "run_times": {"this_property": ["r²SCAN+rVV10 single point, 13 runs (6 atoms): from 9 s to 34 s (both of those: 1,755 k-points) on 16 vCPUs (AMD EPYC), summing to 4.0 min.", "r²SCAN+rVV10 single point (6 atoms, 135 k-points, cell with vacuum): 27 s on 4 vCPUs (AMD EPYC).", "r²SCAN+rVV10 relaxation in a fixed cell, 5 runs (6 atoms, 135 k-points, spin-polarised, cell with vacuum, 4 steps): 19 to 27 s each on 16 vCPUs (AMD EPYC), summing to 1.8 min.", "r²SCAN+rVV10 single point with band energies, 2 runs (6 atoms, 135 k-points, spin-polarised, cell with vacuum): 20 s (bands at 67 k-points) and 25 s (bands at 168 k-points) on 16 vCPUs (AMD EPYC).", "Together these used 1.8 vCPU-hours."]}}